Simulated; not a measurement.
{"formula": "NbVNiIr", "space_group": "Pmmm", "property": "relaxed structure and formation energy", "method": {"name": "r²SCAN", "program": "dft", "known_error": "On magnetic metals in our tests, it missed measured formation enthalpies by 0.08 eV per atom and volumes by 2% on average. Its competing phases and elements may have used any of our builds. Put on one zero, their energies agreed within 0.13 meV per atom in nine of ten, but about one magnetic run in fifty ended in another state."}, "notes": ["A learned potential took the relaxation's first steps, and DFT finished it. No distortion of lower symmetry was looked for, except any that an order of spins or orbitals brings, so the crystal may be unstable against one.", "The values with spin–orbit coupling rest on a further run, with no atom moved and the spins started along c. All the others leave it out.", "The hull is built from a list of measured and predicted phases of these elements, in the same method. Most of those were relaxed by a learned potential and then loosely by DFT, which in a few left the potential's cell as it was.", "In our tests the cohesive energies of 22 transition metals missed by 0.4 eV per atom on average, and a compound carries its elements' errors in proportion.", "The states at the Fermi level are averaged over about 0.1 eV.", "Our list of phases has no other structure of this formula, so none was compared.", "r²SCAN can give a metal moments that are too large, or that the real one lacks, and can choose the wrong order."], "values": {"formation_energy_eV_per_atom": -0.388, "energy_above_hull_meV_per_atom": 98, "cohesive_energy_eV_per_atom": 6.11, "band_gap_eV": 0.0, "states_at_fermi_level_per_eV_per_atom": 0.68, "unenhanced_sommerfeld_coefficient_mJ_per_K2_per_mol_of_atoms": 1.6, "density_g_per_cm3": 11.8, "volume_Å3_per_atom": 13.89, "magnetic_order": "antiferromagnetic", "kind_of_order_is_decided_in_this_method": true, "net_moment_μB_per_formula_unit": 0.0, "formation_energy_with_spin_orbit_eV_per_atom": -0.391, "band_gap_with_spin_orbit_eV": 0.0, "states_at_fermi_level_with_spin_orbit_per_eV_per_atom": 0.68, "dimensions_of_bonding": 3, "is_polar": false, "nearest_neighbours_Å": {"Nb–Ni": 2.68, "V–Ir": 2.68}, "neighbours": {"Nb": "4 Ni at 2.68 Å, 4 V at 2.70 Å and 4 Ir at 2.71 Å [cuboctahedron]", "V": "4 Ir at 2.68 Å, 4 Nb at 2.70 Å and 4 Ni at 2.71 Å [cuboctahedron]", "Ni": "4 Nb at 2.68 Å, 4 Ir at 2.70 Å and 4 V at 2.71 Å [cuboctahedron]", "Ir": "4 V at 2.68 Å, 4 Ni at 2.70 Å and 4 Nb at 2.71 Å [cuboctahedron]"}, "shortest_distances_of_other_pairs_Å": {"Nb–Nb": 3.78, "V–V": 3.78, "Ni–Ni": 3.78, "Ir–Ir": 3.78}, "lowest_mixture_of_other_formulas": [{"formula": "NbNi2Ir", "space_group": "Cmcm", "share_of_atoms": 0.5, "formation_energy_eV_per_atom": -0.436, "structure_is_from": "OQMD"}, {"formula": "V3Ir", "space_group": "Pm-3n", "share_of_atoms": 0.333, "formation_energy_eV_per_atom": -0.563, "structure_is_from": "the Materials Project"}, {"formula": "Nb3Ir", "space_group": "Pm-3n", "share_of_atoms": 0.167, "formation_energy_eV_per_atom": -0.487, "structure_is_from": "the Materials Project"}], "energy_above_that_mixture_meV_per_atom": 98}, "structure": {"cell": {"a": 3.782, "b": 3.811, "c": 3.853}, "sites": [["Nb", "1a", 0, 0, 0], ["V", "1d", 0.5, 0, 0.5], ["Ni", "1f", 0.5, 0.5, 0], ["Ir", "1g", 0, 0.5, 0.5]], "relaxed_in": "r²SCAN", "before_relaxation": {"source": "a calculated one from the Alexandria database", "space_group": "Pmmm", "cell": {"a": 3.782, "b": 3.862, "c": 3.878}, "sites": [["Nb", "1a", 0, 0, 0], ["V", "1d", 0.5, 0, 0.5], ["Ni", "1f", 0.5, 0.5, 0], ["Ir", "1g", 0, 0.5, 0.5]]}}, "notes_on_the_results": {"notes": ["The formation energy is relative to bcc Nb, bcc V, ferromagnetic fcc Ni and fcc Ir."]}, "run_times": {"relaxation_and_ground_state": ["The learned potential PET-OMat, first guess at the structure, which DFT may not use (4 atoms): 6 s on 4 vCPUs (AMD EPYC).", "r²SCAN single point, 21 runs: from 6 s (4 atoms, 150 k-points, spin-polarised) to 50 s (8 atoms, 294 k-points, spin-polarised, light settings) on 4 vCPUs, summing to 6.4 min.", "r²SCAN single point, 5 runs (spin-polarised): from 12 s (16 atoms, 160 k-points, light settings) to 82 s (16 atoms, 1,280 k-points) on 16 vCPUs (AMD EPYC), summing to 3.1 min.", "r²SCAN relaxation, 14 runs (spin-polarised): from 11 s (4 atoms, 686 k-points, 5 steps) to 1.9 min (16 atoms, 1,280 k-points, 5 steps) on 16 vCPUs, summing to 9.2 min.", "r²SCAN single point (8 atoms, 7×7×7 k-mesh, spin-polarised, light settings): 64 s on 4 vCPUs (Intel Xeon).", "r²SCAN single point with band energies (8 atoms, 2,560 k-points, bands at 304 k-points, spin-polarised): 28 s on 16 vCPUs (AMD EPYC).", "r²SCAN single point with density of states (8 atoms, 160 k-points, 1,280-point k-mesh for the density of states, spin-polarised): 12 s on 16 vCPUs (AMD EPYC).", "r²SCAN+SOC single point with density of states (8 atoms, 160 k-points, 1,280-point k-mesh for the density of states): 35 s on 16 vCPUs (AMD EPYC).", "Together these used 4.1 vCPU-hours."]}}